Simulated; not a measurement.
{"material": "amorphous Si₉₅Ba₅ oxide", "family": "silicate glasses and oxynitrides", "design": {"base": "Si", "second": "Ba", "second_percent": 5, "third": null, "third_percent": 0, "fourth": null, "fourth_percent": 0, "nitrogen": 0}, "nominal_atomic_percent": {"Ba": 1.69, "O": 66.1, "Si": 32.2}, "method": "One cell of this glass, which learned potentials quenched from the melt and DFT then relaxed. One cell's values scatter about the glass's. Springs kept the hot anions from pairing. So fast a quench leaves more disorder than a real glass has, and the composition may really crystallise or unmix. VASP then calculated the cells in r²SCAN+rVV10 at one k-point, without spin. A cell counts as relaxed if no force is over 0.15 eV/Å. A learned potential proposes how the ions follow a strain or a field, and directions in which it slides are pinned. That can leave one cell's modulus a fifth too high. The moduli are Voigt's averages, an upper bound. Neighbours are counted within 1.32 times the cation's usual distance to its three nearest anions, and their means are over the cations. The mean bond length averages each kind of bond's median. The formation energy is from the elements' crystals and molecules, whose runs had their own cutoff and k-meshes, with no correction. The electrons' responses are plain r²SCAN's. The spectrum is of independent electrons on a finer mesh, with the empty bands raised by HSE06's shift. Tauc's line is fitted where α is 30,000 to 200,000 per cm, and no gap is given where it ends well below the cells' lowest transitions. The index is at 633 nm, from ε∞ in a finite field, with that spectrum's dispersion.", "check_against_measurements": {"summary": "Against measurements on dense films and bulk glasses of oxides and oxynitrides, this method's mean error, and its root-mean-square error in a change, were: density 1% low and 5% (45 cases); Young's modulus 18% low and 21% (29 cases); index 1% high and 3% (34 cases); dielectric constant κ 3% low and 37% (76 cases); Tauc gap 13% low and 23% (31 cases, and 1 with no value). Over amorphous materials of all sorts, they were 1% high and 2% for 50 bond lengths, and 1% high and 13% for 53 coordination numbers. No formation energy or thermal conductivity was compared.", "properties": {"density": {"bar": "met", "least_change_taken_as_resolved": "12%"}, "Young's modulus": {"bar": "missed, with an error in a change of 21% (23% among films), against a bar of 11% and 64% for predicting no change", "least_change_taken_as_resolved": "26%"}, "refractive index": {"bar": "missed, with an error in a change of 4.1% among films, against a bar of 3.5% and 19% for predicting no change", "least_change_taken_as_resolved": "7%"}, "dielectric constant κ": {"bar": "missed, with an error in a change of 37% (45% among films), against a bar of 15% and 90% for predicting no change", "least_change_taken_as_resolved": "45%"}, "Tauc gap": {"bar": "missed, with an error in a change of 23%, against a bar of 9% and 39% for predicting no change", "least_change_taken_as_resolved": "26%"}, "mean bond length": {"bar": "missed, with an error in a change of 2.7% among films, against a bar of 2% and 22% for predicting no change", "least_change_taken_as_resolved": "4%"}, "mean coordination number": {"bar": "missed, with an error in a change of 13% (15% among films), against a bar of 10% and 69% for predicting no change", "least_change_taken_as_resolved": "17%"}}}, "atoms_in_the_cell": {"Ba": 2, "O": 66, "Si": 32}, "density_g_per_cm3": 2.571, "youngs_modulus_gpa": 76.432, "mean_coordination": 4.235, "mean_bond_length_angstrom": 1.766, "formation_energy_ev_per_atom": -3.011, "static_dielectric_constant": 4.946, "refractive_index": 1.511, "tauc_gap_ev": 6.838, "bulk_modulus_gpa": 49.157, "shear_modulus_gpa": 30.798, "electronic_dielectric_constant": 2.258, "hse06_gap_between_levels_at_gamma_ev": 5.938, "failures": [], "structure_from_the_learned_potential": {"cubic_cell_side_angstrom": 11.311, "positions_angstrom": {"Ba": [[8.999, 7.068, 4.011], [5.254, 4.209, 6.203]], "O": [[9.696, 4.228, 2.968], [11.276, 7.535, 3.307], [4.231, 5.006, 4.218], [4.244, 11.062, 3.338], [7.598, 5.396, 5.711], [2.899, 10.985, 1.002], [7.53, 9.774, 7.412], [7.92, 2.521, 1.816], [0.642, 4.251, 7.346], [5.576, 6.746, 1.094], [2.011, 9.852, 3.317], [1.651, 8.301, 1.264], [6.027, 1.582, 3.252], [4.002, 3.803, 9.33], [6.25, 0.186, 5.952], [10.659, 3.128, 9.348], [8.614, 0.759, 3.573], [7.676, 5.152, 1.689], [10.279, 2.517, 4.86], [1.589, 0.139, 5.489], [8.063, 5.624, 8.332], [1.227, 5.807, 1.75], [5.304, 7.376, 3.633], [3.449, 8.53, 10.543], [5.852, 4.536, 11.116], [10.829, 10.569, 4.344], [10.992, 1.794, 7.23], [10.156, 10.426, 9.443], [2.664, 7.125, 3.425], [7.355, 11.236, 1.488], [3.481, 1.299, 10.263], [3.811, 7.057, 5.766], [1.019, 0.306, 10.513], [7.464, 10.139, 9.862], [3.638, 10.824, 6.926], [9.138, 9.641, 2.688], [6.927, 8.684, 1.98], [8.97, 9.295, 0.276], [4.256, 8.972, 1.861], [8.377, 9.979, 5.087], [3.293, 4.901, 0.29], [0.777, 4.263, 11.041], [8.728, 0.852, 6.436], [1.169, 10.685, 8.049], [5.518, 8.649, 8.856], [4.622, 6.294, 9.643], [7.649, 6.473, 10.774], [3.097, 7.741, 8.121], [8.933, 3.478, 6.929], [1.666, 6.628, 10.57], [9.547, 3.779, 0.342], [0.889, 9.041, 10.122], [0.073, 4.931, 4.838], [3.373, 2.201, 3.119], [10.085, 5.686, 9.985], [0.889, 3.332, 3.043], [10.018, 5.969, 6.691], [1.935, 2.097, 0.928], [5.607, 11.295, 8.319], [1.038, 0.852, 3.011], [9.06, 8.013, 9.263], [1.938, 9.006, 6.167], [4.399, 1.971, 7.735], [4.414, 1.538, 5.404], [1.309, 6.574, 6.52], [1.89, 2.379, 8.569]], "Si": [[2.55, 7.592, 6.619], [4.413, 4.895, 10.44], [4.2, 7.823, 9.29], [8.943, 9.475, 9.975], [8.719, 6.458, 9.565], [0.214, 5.441, 6.366], [6.433, 9.977, 8.621], [3.304, 10.179, 2.353], [1.057, 10.949, 4.051], [0.481, 10.465, 9.5], [6.689, 5.728, 0.516], [10.58, 4.235, 10.512], [1.917, 8.171, 10.991], [2.333, 0.822, 0.008], [7.418, 1.183, 2.539], [8.04, 9.757, 1.502], [8.723, 3.893, 1.71], [1.864, 2.153, 2.543], [8.616, 5.102, 6.879], [0.426, 2.876, 8.162], [7.704, 10.895, 6.262], [3.963, 6.553, 4.192], [9.687, 2.151, 6.344], [4.519, 1.268, 3.821], [2.086, 10.52, 6.716], [3.452, 2.31, 8.995], [4.871, 0.594, 6.865], [10.913, 3.69, 3.927], [1.752, 5.392, 0.303], [5.475, 7.977, 2.149], [1.301, 7.256, 2.534], [9.297, 10.644, 3.929]]}}, "structure_relaxed_by_dft": {"cubic_cell_side_angstrom": 11.293, "positions_angstrom": {"Ba": [[8.943, 6.987, 3.942], [5.232, 4.199, 6.226]], "O": [[9.676, 4.227, 2.957], [11.239, 7.511, 3.285], [4.205, 4.973, 4.225], [4.247, 11.047, 3.349], [7.585, 5.391, 5.694], [2.903, 10.975, 1.005], [7.547, 9.768, 7.437], [7.937, 2.491, 1.803], [0.645, 4.233, 7.323], [5.555, 6.724, 1.08], [2.012, 9.839, 3.314], [1.651, 8.285, 1.26], [6.026, 1.591, 3.237], [3.984, 3.81, 9.291], [6.214, 0.114, 5.922], [10.629, 3.106, 9.321], [8.596, 0.734, 3.578], [7.646, 5.127, 1.695], [10.246, 2.517, 4.845], [1.606, 0.167, 5.474], [8.012, 5.617, 8.329], [1.223, 5.788, 1.731], [5.298, 7.336, 3.624], [3.448, 8.527, 10.534], [5.857, 4.525, 11.063], [10.817, 10.558, 4.358], [10.965, 1.772, 7.203], [10.136, 10.432, 9.43], [2.659, 7.107, 3.409], [7.339, 11.192, 1.495], [3.484, 1.311, 10.257], [3.797, 7.05, 5.75], [1.02, 0.319, 10.502], [7.452, 10.136, 9.882], [3.634, 10.801, 6.929], [9.135, 9.607, 2.692], [6.938, 8.626, 1.975], [8.981, 9.267, 0.281], [4.267, 8.963, 1.863], [8.369, 9.934, 5.091], [3.299, 4.891, 0.282], [0.788, 4.251, 10.988], [8.674, 0.864, 6.417], [1.164, 10.688, 8.034], [5.522, 8.648, 8.857], [4.619, 6.295, 9.616], [7.66, 6.472, 10.779], [3.097, 7.761, 8.102], [8.919, 3.48, 6.928], [1.667, 6.62, 10.535], [9.537, 3.797, 0.332], [0.886, 9.037, 10.101], [0.023, 4.95, 4.844], [3.371, 2.201, 3.123], [10.077, 5.679, 9.934], [0.897, 3.345, 3.064], [9.992, 5.97, 6.736], [1.931, 2.113, 0.932], [5.621, 0.006, 8.31], [1.03, 0.86, 2.998], [9.041, 8.01, 9.24], [1.918, 9.004, 6.146], [4.387, 1.961, 7.724], [4.434, 1.552, 5.405], [1.306, 6.567, 6.525], [1.879, 2.361, 8.554]], "Si": [[2.541, 7.595, 6.604], [4.411, 4.894, 10.405], [4.196, 7.828, 9.274], [8.934, 9.468, 9.963], [8.704, 6.456, 9.544], [0.199, 5.447, 6.375], [6.436, 9.975, 8.63], [3.31, 10.166, 2.357], [1.059, 10.941, 4.044], [0.478, 10.464, 9.484], [6.679, 5.714, 0.508], [10.567, 4.229, 10.47], [1.911, 8.162, 10.967], [2.332, 0.834, 0.019], [7.413, 1.165, 2.536], [8.039, 9.716, 1.505], [8.71, 3.88, 1.698], [1.862, 2.166, 2.548], [8.589, 5.101, 6.88], [0.416, 2.856, 8.135], [7.686, 10.856, 6.252], [3.95, 6.524, 4.184], [9.654, 2.146, 6.328], [4.524, 1.275, 3.82], [2.079, 10.516, 6.703], [3.441, 2.307, 8.977], [4.868, 0.585, 6.851], [10.887, 3.697, 3.928], [1.754, 5.38, 0.285], [5.469, 7.949, 2.146], [1.292, 7.235, 2.524], [9.289, 10.603, 3.937]]}}, "run_times": ["melt and quench on the learned potential PET-MAD-S 1.6 (with VASP's single points, to correct its pressure), 6 runs (100 to 101 atoms): 7,612 to 9,071 s each on 4 vCPUs (AMD EPYC).", "r²SCAN+rVV10 relaxation in VASP, 6 runs (100 to 101 atoms): 300 to 1,019 s each on 16 vCPUs (AMD EPYC, Intel Xeon).", "r²SCAN response to a field in VASP, 4 runs (100 to 101 atoms): 757 to 1,779 s each on 16 vCPUs (AMD EPYC, Intel Xeon).", "r²SCAN response to a field in VASP (again, by damped steps, as the Born charges had missed their sum rule), 3 runs (100 atoms): 963 to 2,771 s each on 16 vCPUs (AMD EPYC, Intel Xeon).", "r²SCAN+rVV10 force constants in VASP, 4 runs (100 to 101 atoms): 391 to 800 s each on 16 vCPUs (AMD EPYC, Intel Xeon).", "r²SCAN+rVV10 elastic constants in VASP, 6 runs (100 to 101 atoms): 617 to 1,692 s each on 16 vCPUs (AMD EPYC, Intel Xeon).", "HSE06 levels in VASP, 4 runs (100 to 101 atoms): 147 to 265 s each on 16 vCPUs (AMD EPYC).", "r²SCAN optical spectrum in VASP, 4 runs (100 to 101 atoms): 500 to 1,384 s each on 16 vCPUs (AMD EPYC, Intel Xeon)."]}